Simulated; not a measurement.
{"formula": "MgGeP2", "space_group": "I-42d", "property": "core-level binding energy in X-ray photoemission", "of": {"line": "P 2p3/2"}, "method": {"name": "HSE06 without the valence electrons' spin–orbit coupling, with a core electron taken out of one atom in a supercell of 64 atoms, and the valence electrons relaxed (ΔSCF)", "program": "dft", "known_error": "In our tests without moments, this calculation in HSE06 missed 25 measured lines of B to Ti by 0.45 eV on average, mostly on the low side."}, "notes": ["The hole leaves the supercell charged. The DFT code adds 0.22 eV for its periodic images, with the electrons' permittivity of 8.2 to 8.8 that it gives in r²SCAN.", "Counted from the valence band's top, an energy tells as much of that top as of the atom's charge, and a spectrum that is counted from the Fermi level would lie higher.", "The energies are the calculation's own, with no measured line to set their scale. In the supercell, the DFT code's search for a lower state of the electrons was off. Satellites, vibrations and surfaces are left out.", "The remaining notes are on the crystal's structure and ground state.", "The gap in r²SCAN is typically 20 to 30% too narrow, by our tests."], "values": {"binding_energy_from_the_valence_band_top_eV": 127.65, "counted_from": "the valence band's top"}, "structure": {"cell": {"a": 5.766, "c": 10.611}, "sites": [["Mg", "4a", 0, 0, 0], ["Ge", "4b", 0, 0, 0.5], ["P", "8d", 0.2805, 0.25, 0.125]], "relaxed_in": "r²SCAN", "starting_structure": "a calculated one from the Materials Project"}, "ground_state": {"method": "r²SCAN", "program": "dft", "energy_above_hull_meV_per_atom": 4, "magnetic_order": "none"}, "notes_on_the_results": {"notes": ["The same calculation in plain r²SCAN gives 129.72 eV. Part of that difference is the core's own, and alike in all of the element's crystals."]}, "run_times": {"this_property": ["HSE06 single point (8 atoms, 72 k-points): 20 s on 16 vCPUs (AMD EPYC).", "r²SCAN DFPT permittivity and Born charges with their ground state (8 atoms, 5×5×5 k-mesh, 6×6×6 k-mesh for the field's response in a reduced basis): 42 s on 16 vCPUs (AMD EPYC).", "pydefect, image-charge correction: 2 s on 4 vCPUs (AMD EPYC).", "HSE06 ΔSCF core-level binding energy from a ground state and a spin-polarised core-hole run (64 atoms, 9 k-points): 33 min on 32 vCPUs (Intel Xeon).", "r²SCAN single point (8 atoms, 72 k-points): 3 s on 4 vCPUs (AMD EPYC).", "r²SCAN ΔSCF core-level binding energy from a ground state and a spin-polarised core-hole run (64 atoms, 9 k-points): 63 s on 16 vCPUs (AMD EPYC).", "Together these used 18 vCPU-hours."]}}